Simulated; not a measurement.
{"formula": "C26H22O10", "space_group": "P-1", "property": "Bader charges", "method": {"name": "r²SCAN+rVV10, with Bader's analysis of the density", "program": "our DFT code", "known_error": "In our tests on over 100 crystals, our DFT code's and VASP's mean charges of an element differed by 0.01 e in the median, and by about 0.3 e at most, in perchlorates, where our DFT code's match a calculation with all the electrons."}, "notes": ["Sites are numbered by element in the order of the structure's list, and are given only where an element's atoms differ by 0.05 e or more.", "A Bader charge is not an oxidation state: in a salt it's usually smaller, and in an alloy it also counts how the atoms share the space.", "Our own script averages the atoms' charges, and gives any maximum of the density on a bond between two like atoms of a non-metal or metalloid to those atoms.", "The remaining notes are on the crystal's structure and ground state.", "In a crystal of molecules, the gap in r²SCAN+rVV10 was typically 35 to 45% narrower than by G₀W₀ in our tests."], "structure": {"cell": {"a": 5.47, "b": 9.618, "c": 11.114, "alpha": 78.72, "beta": 77.08, "gamma": 81.35}, "sites": [["C", "2i", 0.0082, 0.3709, 0.0808], ["C", "2i", 0.0843, 0.0059, 0.6955], ["C", "2i", 0.1124, 0.1941, 0.8049], ["C", "2i", 0.1219, 0.6117, 0.0159], ["C", "2i", 0.1304, 0.8228, 0.1244], ["C", "2i", 0.1307, 0.4808, 0.0971], ["C", "2i", 0.1585, 0.0106, 0.2348], ["C", "2i", 0.1715, 0.6644, 0.4553], ["C", "2i", 0.2189, 0.1082, 0.7154], ["C", "2i", 0.2474, 0.7372, 0.0249], ["C", "2i", 0.2646, 0.9259, 0.1447], ["C", "2i", 0.2839, 0.4543, 0.1951], ["C", "2i", 0.3185, 0.6337, 0.5568], ["H", "2i", 0.0204, 0.2693, 0.1426], ["H", "2i", -0.0081, 0.7255, 0.4879], ["H", "2i", 0.1308, 0.5673, 0.4311], ["H", "2i", 0.1694, 0.9388, 0.6258], ["H", "2i", 0.2192, 0.2723, 0.8216], ["H", "2i", 0.2651, 0.0898, 0.2495], ["H", "2i", 0.2712, 0.7299, 0.3731], ["H", "2i", 0.3696, 0.3207, 0.3358], ["H", "2i", 0.4064, 0.1214, 0.6601], ["H", "2i", 0.3973, 0.4961, 0.6968], ["H", "2i", 0.4531, 0.9378, 0.0903], ["O", "2i", 0.238, 0.3415, 0.2806], ["O", "2i", 0.2984, 0.5077, 0.628], ["O", "2i", 0.4418, 0.5337, 0.1944], ["O", "2i", 0.4304, 0.7708, 0.9446], ["O", "2i", 0.4465, 0.7207, 0.5734]], "relaxed_in": "r²SCAN+rVV10", "starting_structure": "a measured one from the Crystallography Open Database"}, "values": {"mean_charges_e": {"C": 0.32, "H": 0.18, "O": -1.23}, "charges_of_unlike_sites_e": {"C1": 0.01, "C2": -0.05, "C3": -0.05, "C4": -0.02, "C5": -0.03, "C6": 0.01, "C7": -0.04, "C8": -0.02, "C9": -0.02, "C10": 1.06, "C11": -0.04, "C12": 1.68, "C13": 1.65, "H1": 0.11, "H2": 0.08, "H3": 0.06, "H4": 0.07, "H5": 0.07, "H6": 0.08, "H7": 0.07, "H8": 0.66, "H9": 0.06, "H10": 0.65, "H11": 0.09, "O1": -1.24, "O2": -1.23, "O3": -1.24, "O4": -1.17, "O5": -1.26}, "mean_basin_volumes_Å3": {"C": 9.6, "H": 5.4, "O": 17.0}}, "ground_state": {"method": "r²SCAN+rVV10", "program": "our DFT code", "energy_above_hull_meV_per_atom": 191, "magnetic_order": "none"}, "notes_on_the_results": {"notes": ["The basins leave out 3% of the cell, where the density is under 0.001 electrons per bohr³.", "The remaining notes are on the crystal's structure and ground state.", "Its volume ends 9% smaller than in the measured structure from which it began. The calculation leaves out thermal and zero-point expansion."]}, "run_times": {"this_property": ["Our DFT code, r²SCAN+rVV10 single point with Bader charges (58 atoms, 80 k-points): 32 s on 16 vCPUs (AMD EPYC)."]}}